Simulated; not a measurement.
{"formula": "Ti6FeZn5", "space_group": "Immm", "property": "plasma frequency and Fermi velocity", "method": {"name": "r²SCAN", "program": "The DFT code and BoltzTraP2 26.3.1", "known_error": "In our tests on 28 metals, its plasma frequencies missed the measured ones by 13% in the median and were mostly too high, most of all in the magnets Fe and FeSn, at 1.7 and 2.6 times the measured."}, "notes": ["BoltzTraP2 interpolated the bands from 3596 irreducible k-points. The sums over the Fermi surface are at 300 K, without spin–orbit coupling. The plasma frequency is Drude's, unscreened. All electrons are taken to have one mean free path λ, which isn't calculated. Correlations that make electrons heavier are left out.", "These are the figures of the magnetic order that is given, and can change much with that order.", "The remaining notes are on the crystal's structure and ground state.", "r²SCAN puts the magnetic metals Cr, Fe and Co too low in energy beside many of their compounds, so one that has been made can seem unstable, most of all where that element is among its competing phases.", "r²SCAN can give a metal moments that are too large, or that the real one lacks, and can choose the wrong order."], "caution": "The crystal's structure or ground state is in some doubt; see the notes after the results.", "structure": {"cell": {"a": 4.404, "b": 6.24, "c": 13.14}, "sites": [["Ti", "4g", 0, 0.2365, 0], ["Ti", "8l", 0, 0.2587, 0.3396], ["Fe", "2b", 0, 0.5, 0.5], ["Zn", "2c", 0.5, 0.5, 0], ["Zn", "4i", 0, 0, 0.1742], ["Zn", "4j", 0.5, 0, 0.3323]], "relaxed_in": "r²SCAN", "starting_structure": "a calculated one from the Alexandria database"}, "values": {"plasma_frequency_eV": 1.48, "rms_fermi_velocity_1e5_m_per_s": 1.54, "resistivity_times_mean_free_path_1e-16_ohm_m2": 38.2, "lowest_plasma_frequency_eV": 1.32, "highest_plasma_frequency_eV": 1.71, "resistivity_times_mean_free_path_along_best_axis_1e-16_ohm_m2": 29.9, "resistivity_times_mean_free_path_along_worst_axis_1e-16_ohm_m2": 47.8}, "ground_state": {"method": "r²SCAN", "program": "dft", "energy_above_hull_meV_per_atom": 42, "magnetic_order": "antiferromagnetic"}, "notes_on_the_results": {"notes": ["The plasma frequency is 1.71 eV along a, 1.37 along b and 1.32 along c, with a root mean square of 1.48. On their own k-mesh, these sums have 0.53 states per eV and atom at the Fermi level.", "The resistivity times λ is 29.9 × 10⁻¹⁶ Ω m² along a, 41.5 along b and 47.8 along c, with a harmonic mean of 38.2.", "The remaining notes are on the crystal's structure and ground state.", "In its magnetic order, a distortion shifts atoms by up to 0.03 Å, which is averaged out in the structure that is given."]}, "run_times": {"this_property": ["r²SCAN single point with band energies, 18 runs (24 atoms, 288 k-points, spin-polarised): from 71 s (bands at 64 k-points) to 4.4 min (bands at 390 k-points) on 16 vCPUs, summing to 50 min.", "BoltzTraP2, band interpolation and Boltzmann transport, 4 runs (24 atoms, 24 bands): from 5 s (64 irreducible k-points) to 10 s (1,171 irreducible k-points) on 4 vCPUs (Intel Xeon), summing to 25 s.", "BoltzTraP2, band interpolation and Boltzmann transport (24 atoms, 24 bands, 3,596 irreducible k-points): 43 s on 32 vCPUs (AMD EPYC).", "Together these used 14 vCPU-hours."]}}